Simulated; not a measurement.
{"formula": "NaCaVO4", "space_group": "Cmcm", "property": "large polarons", "method": {"name": "r²SCAN, by Fröhlich's model and Feynman's solution of it, from the band masses, the Born charges and the vibrations at Γ", "program": "dft", "known_error": "In our tests on six simple semiconductors and halides, the electrons' coupling lay within 20% of the value that follows from measurements in five (listed by Devreese, arXiv:cond-mat/0004497) and was half of it in CuCl (whose measured phonon we took from memory), and holes, edges of d or f bands and compounds of Pb, Bi or Po weren't tested."}, "notes": ["Masses are in electron masses, at the polar phonons' energy from each band edge, and α is the Fröhlich coupling. The model leaves out short-range forces, which can trap a carrier whatever its α.", "Here k is in the reciprocal vectors of the cell that is given.", "The remaining notes are on the crystal's structure and ground state.", "In a chromate or an alkali metal's vanadate, the gap in r²SCAN can be too wide, as four were by 15 to 23% in our tests."], "caution": "The crystal's structure or ground state is in some doubt; see the notes after the results.", "values": {"electron_frohlich_coupling": 6.36, "electron_polaron_binding_meV": null, "electron_polaron_mass_m_e": null, "hole_frohlich_coupling": 7.34, "hole_polaron_binding_meV": null, "hole_polaron_mass_m_e": null, "mean_longitudinal_polar_phonon_meV": 45}, "structure": {"cell": {"a": 5.876, "b": 9.262, "c": 7.119}, "sites": [["Na", "4c", 0, 0.3204, 0.25], ["Ca", "4a", 0, 0, 0], ["V", "4c", 0, 0.6472, 0.25], ["O", "8f", 0, 0.2469, 0.5576], ["O", "8g", 0.2396, 0.5367, 0.25]], "relaxed_in": "r²SCAN", "starting_structure": "a calculated one from the Materials Project"}, "ground_state": {"method": "r²SCAN", "program": "dft", "energy_above_hull_meV_per_atom": 13, "magnetic_order": "none"}, "notes_on_the_results": {"notes": ["ε∞ is 3.15 and ε₀ is 12.9, and 1/ε∞ − 1/ε₀, as a mean over directions, is 0.229. The longitudinal polar modes that screen most lie between 11 and 117 meV. One mean stands for them only roughly.", "Electrons, at Γ: the conductivity mass is 2.1, and α uses ⟨√m⟩² = 2.3. Summed over the polar modes, α is 6.36, and with a mean phonon of 46 meV the length √(ħ/2mω) is 6.0 Å. The polaron is bound by 330 meV, and its mass is 42. With the band's anisotropy, the coupling is taken to add to the polaron's mass as α = 7.43 would in a round band. By direction and band, the masses run from about 1.3 to 5.4 or more, so one mass stands for them only roughly. The polaron's binding and mass count as no value, since so strongly coupled a carrier may well trap itself and hop, which a large polaron's model doesn't describe.", "Holes, at a point near k = (0, 0, 0.41): the conductivity mass is 2.5, and α uses ⟨√m⟩² = 3.3, over 2 bands. Summed over the polar modes, α is 7.34, and with a mean phonon of 47 meV the length √(ħ/2mω) is 5.0 Å. The polaron is bound by 405 meV, and its mass is 460. With the band's anisotropy, the coupling is taken to add to the polaron's mass as α = 11.03 would in a round band. The bands' mixing, which is left out, would make the polaron heavier. By direction and band, the masses run from about 1.1 to 15 or more, so one mass stands for them only roughly. The polaron's binding and mass count as no value, since so strongly coupled a carrier may well trap itself and hop, which a large polaron's model doesn't describe. At Γ the valence bands are within 0.02 eV of this edge, which a parabola with that conductivity mass wouldn't be, so the holes' values are rough.", "The remaining notes are on the crystal's structure and ground state.", "The crystal lies 13 meV per atom above another structure of this formula, one built by analogy with a form of NaCaAsO₄, in space group Pnma."]}, "run_times": {"this_property": ["r²SCAN DFPT Γ-point phonons, permittivity and Born charges with their ground state (14 atoms, 48 k-points, further k-points of its own for the field's response): 24 s on 16 vCPUs (Intel Xeon).", "r²SCAN single point with band energies, 2 runs (14 atoms, 48 k-points): 8 s (bands at 8 k-points) and 19 s (bands at 56 k-points) on 4 vCPUs (Intel Xeon).", "r²SCAN single point with band energies (14 atoms, 48 k-points, bands at 105 k-points): 10 s on 16 vCPUs (Intel Xeon).", "Together these used 11 vCPU-minutes."]}}